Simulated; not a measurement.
{"formula": "C15H16Cl2N2Pd", "space_group": "P-1", "property": "refractive index and optical absorption", "method": {"name": "r²SCAN+rVV10 by independent particles, moved to HSE06's gap, without excitons, local fields, phonons or spin–orbit coupling", "program": "dft", "known_error": "In our tests on three crystals of molecules or rare-gas atoms the refractive index was 6 to 9% too high, partly because their relaxed cells are denser than the measured ones."}, "notes": ["If this gap lies between the filled and the empty d levels of Pd, excitations within that shell can absorb light far below it.", "The onsets rest on HSE06's gap, which is too narrow in such crystals, and leave out excitons, which lower a real edge and so take back much of that error, or reverse it. In our two tests, that gap lay 0.3 and 0.4 eV above the measured edge of absorption.", "Coordinates of k are in the reciprocal axes of the conventional cell.", "The remaining notes are on the crystal's structure and ground state.", "In a crystal of molecules, the gap in r²SCAN+rVV10 was typically 35 to 45% narrower than by G₀W₀ in our tests."], "structure": {"cell": {"a": 7.521, "b": 9.087, "c": 11.882, "alpha": 82.48, "beta": 77.53, "gamma": 70.17}, "sites": [["N", "2i", 0.1069, 0.1741, 0.0723], ["N", "2i", 0.3911, 0.6657, 0.6935], ["H", "2i", 0.0212, 0.3401, 0.9364], ["H", "2i", 0.0328, 0.7225, 0.3944], ["H", "2i", 0.0661, 0.8413, 0.1945], ["H", "2i", 0.0874, 0.0886, 0.0329], ["H", "2i", 0.162, 0.3862, 0.0205], ["H", "2i", 0.1421, 0.926, 0.6247], ["H", "2i", 0.1564, 0.5099, 0.5375], ["H", "2i", 0.1871, 0.0687, 0.4345], ["H", "2i", 0.2721, 0.2388, 0.9184], ["H", "2i", 0.2408, 0.014, 0.1966], ["H", "2i", 0.2716, 0.2844, 0.6713], ["H", "2i", 0.3018, 0.1899, 0.1689], ["H", "2i", 0.3581, 0.7237, 0.0499], ["H", "2i", 0.3995, 0.0423, 0.0675], ["H", "2i", 0.3868, 0.5145, 0.8977], ["H", "2i", 0.4852, 0.9681, 0.289], ["Pd", "2i", 0.1425, 0.7457, 0.8107], ["C", "2i", 0.1427, 0.2924, 0.981], ["C", "2i", 0.1591, 0.6728, 0.3299], ["C", "2i", 0.1787, 0.7385, 0.2197], ["C", "2i", 0.2691, 0.8805, 0.5596], ["C", "2i", 0.2728, 0.1004, 0.13], ["C", "2i", 0.2809, 0.4599, 0.4718], ["C", "2i", 0.2955, 0.9592, 0.454], ["C", "2i", 0.3014, 0.5344, 0.3623], ["C", "2i", 0.3444, 0.67, 0.1372], ["C", "2i", 0.3994, 0.2365, 0.6073], ["C", "2i", 0.4119, 0.74, 0.5876], ["C", "2i", 0.42, 0.3207, 0.4986], ["C", "2i", 0.4633, 0.9016, 0.3703], ["C", "2i", 0.4696, 0.4657, 0.2787], ["C", "2i", 0.4864, 0.5379, 0.1656], ["Cl", "2i", 0.0205, 0.577, 0.7488], ["Cl", "2i", 0.2511, 0.9262, 0.8723]], "relaxed_in": "r²SCAN+rVV10", "starting_structure": "a measured one from the Crystallography Open Database"}, "values": {"refractive_index_at_long_wavelengths": 1.92, "electronic_permittivity": 3.68, "refractive_index_at_589_nm": 2.04, "refractive_index_at_589_nm_by_polarisation": {"at 39° from a": 1.73, "at 55° from c": 2.09, "at 51° from c": 2.26}, "birefringence_at_long_wavelengths": 0.419, "birefringence_at_589_nm": 0.53, "abbe_number": 7.0, "onset_of_direct_absorption_at_1_per_μm_eV": 2.79, "onset_above_band_gap_eV": 0.03, "onset_of_direct_absorption_at_10_per_μm_eV": 2.83, "direct_absorption_at_589_nm_per_μm": 0, "efficiency_of_an_ideal_solar_cell_0.5_μm_thick_by_direct_absorption_percent": 6.9}, "ground_state": {"method": "r²SCAN+rVV10", "program": "dft", "energy_above_hull_meV_per_atom": 181, "magnetic_order": "none"}, "notes_on_the_results": {"notes": ["Every transition is moved up by 0.66 eV, which makes the least direct gap 2.79 eV, as in HSE06. The band gap in HSE06 is 2.76 eV, and without phonons nothing is absorbed between the two.", "The transition across r²SCAN+rVV10's least direct gap, at the zone-boundary point k = (0, 0.5, 0), is weak: its Kane energy 2|p|²/m is 0.25 eV, as a mean over polarisations. The first transition at that point whose mean Kane energy is 1 eV or more lies 1.29 eV higher. But absorption is strong just above that gap, so the transition across the least direct gap doesn't describe the edge.", "Some polarisation reaches 1 per μm at 2.79 eV, and at 3.30 eV all of them do, a spread of 0.51 eV. The first polarisation lies at 49° from a and the last at 30° from b, 78° apart.", "Up to 10 eV, the mean ε₂, smoothed by 0.1 eV, has 6 peaks, of which the lowest in energy and the most prominent are 1.3 at 2.9 eV, 5.4 at 4.1 eV, 5.4 at 4.6 eV and 5.3 at 5.6 eV.", "Sunlight (AM1.5G) offers 3.4 mA/cm² above the band gap of 2.76 eV, of which a film 500 nm thick on a mirror, with no reflection at its front, absorbs 3.0. With only the radiative loss of a perfect absorber with that gap, a film's efficiency would be 6.9%."]}, "run_times": {"this_property": ["HSE06 single point with band energies (72 atoms, 12 k-points, bands at 7 k-points): 69 s on 32 vCPUs (Intel Xeon).", "r²SCAN+rVV10 single point with independent-particle optics (72 atoms, 24 k-points, 12-point k-mesh for the optics, 305 bands, k·p interpolation between the k-points): 97 s on 16 vCPUs (Intel Xeon).", "r²SCAN+rVV10 single point with independent-particle optics (72 atoms, 24 k-points, 1 k-point for the optics, 104 empty bands): 62 s on 16 vCPUs (Intel Xeon).", "Together these used 79 vCPU-minutes."]}}